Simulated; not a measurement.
{"formula": "CsZnScTe3", "space_group": "Cmcm", "property": "band gap", "method": {"name": "HSE06, without phonons or spin–orbit coupling, but for the values that name the coupling", "program": "dft", "known_error": "In our tests on 150 semiconductors to which it gave 1 to 4 eV, HSE06 missed the measured gap by 0.3 eV on average, and was up to about 1 eV too narrow in ionic ones."}, "notes": ["The change that spin–orbit coupling makes to the gap is from HSE06 made self-consistent with it.", "In our tests on 16 gaps under 4 eV, HSE06 with the coupling was 0.2 eV narrower than measured on average, and it can be 1 eV narrower in an ionic crystal.", "Coordinates of k are in the reciprocal axes of the conventional cell."], "values": {"band_gap_eV": 1.73, "gap_type": "direct", "valence_top_at": "Γ", "conduction_bottom_at": "Γ", "least_direct_gap_eV": 1.73, "band_gap_with_spin_orbit_eV": 1.46, "least_direct_gap_with_spin_orbit_eV": 1.46}, "structure": {"cell": {"a": 4.257, "b": 16.747, "c": 11.245}, "sites": [["Cs", "4c", 0, 0.2525, 0.25], ["Zn", "4c", 0, 0.539, 0.25], ["Sc", "4a", 0, 0, 0], ["Te", "4c", 0, 0.9415, 0.25], ["Te", "8f", 0, 0.3822, 0.5491]], "relaxed_in": "r²SCAN+rVV10", "starting_structure": "a calculated one, made by putting other elements into a structure from the Materials Project or the Crystallography Open Database and relaxing it with the learned potential PET-OMat"}, "ground_state": {"method": "r²SCAN+rVV10", "program": "dft", "energy_above_hull_meV_per_atom": 0, "band_gap_eV": 1.24, "band_gap_with_spin_orbit_eV": 1.0, "magnetic_order": "none"}, "notes_on_the_results": {"notes": ["The conduction bands are as low at the zone-boundary point k = (0, 1, 0), to within 0.01 eV."]}, "run_times": {"this_property": ["HSE06 single point with band energies (12 atoms, 60 k-points, bands at 4 k-points): 22 s on 32 vCPUs (AMD EPYC).", "HSE06 single point with band energies (12 atoms, 10 k-points, bands at 1 k-point): 14 s on 16 vCPUs (AMD EPYC).", "HSE06+SOC single point with band energies (12 atoms, 10 k-points, bands at 1 k-point): 40 s on 32 vCPUs (AMD EPYC).", "Together these used 37 vCPU-minutes."]}}